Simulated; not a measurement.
{"formula": "RbCuMgS2", "space_group": "Cmme", "property": "spin–orbit splittings at the band edges", "method": {"name": "r²SCAN with spin–orbit coupling", "program": "dft", "known_error": "In our tests on 11 semiconductors with no atom heavier than tellurium, r²SCAN's split-off energies were typically 5% under the measured ones (in Carrier and Wei, arXiv:cond-mat/0403409), while its gaps are usually too narrow, and its spin splittings have had only one test against measurement (Sakano et al., arXiv:1205.3005)."}, "notes": ["The bands, and so the gap, were made self-consistent with spin–orbit coupling, with no atom moved.", "The crystal has an inversion, which with time reversal keeps every level twofold, so no band's spins are split.", "Coordinates of k are in the reciprocal axes of the conventional cell.", "The remaining notes are on the crystal's structure and ground state.", "r²SCAN+rVV10 puts Cu's and Ag's filled d levels too high, so such a compound's gap is typically 0.6 to 1.1 eV too narrow, and can close."], "values": {"r²SCAN_gap_without_the_coupling_eV": 2.53, "r²SCAN_gap_with_the_coupling_eV": 2.52, "valence_top_at": "Γ", "conduction_bottom_at": "zone-boundary point k = (0, 1, 0)", "valence_spin_splitting_meV": 0, "valence_spin_splitting_coefficient_α_eV_Å": 0, "conduction_spin_splitting_meV": 0, "conduction_spin_splitting_coefficient_α_eV_Å": 0}, "structure": {"cell": {"a": 6.154, "b": 13.719, "c": 5.615}, "sites": [["Rb", "4g", 0, 0.25, 0.2308], ["Cu", "4c", 0, 0, 0], ["Mg", "4b", 0.25, 0, 0.5], ["S", "8m", 0, 0.1069, 0.7218]], "relaxed_in": "r²SCAN+rVV10", "starting_structure": "a calculated one from the Alexandria database"}, "ground_state": {"method": "r²SCAN+rVV10", "program": "dft", "energy_above_hull_meV_per_atom": 12, "magnetic_order": "none"}, "notes_on_the_results": {"notes": ["Without the coupling, neither edge is a threefold level that lies clear of the other bands, so no split-off energy is given.", "The remaining notes are on the crystal's structure and ground state.", "The crystal's relaxation began in space group P2/c with 10 atoms in the primitive cell, and ended within 0.03 Å of the higher symmetry of space group Cmme."]}, "run_times": {"this_property": ["r²SCAN single point, 2 runs (10 atoms): 7 s (36 k-points) and 20 s (160 k-points) on 4 vCPUs (Intel Xeon).", "r²SCAN single point with band energies (10 atoms, 36 k-points, bands at 106 k-points): 10 s on 16 vCPUs (Intel Xeon).", "r²SCAN single point with band energies (10 atoms, 36 k-points, bands at 33 k-points): 14 s on 4 vCPUs (Intel Xeon).", "r²SCAN+SOC single point with band energies (10 atoms, 36 k-points, with a search for the band edges over many further k-points): 10 s on 16 vCPUs (Intel Xeon).", "Together these used 8.1 vCPU-minutes."]}}